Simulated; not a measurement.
{"formula": "Cs4Y3NpS8", "space_group": "R-3m", "property": "effective masses", "method": {"name": "r²SCAN+rVV10 without spin–orbit coupling or phonons, as the bare bands' conductivity masses, averaged over each edge's carriers at 300 K", "program": "The DFT code and BoltzTraP2 26.3.1", "known_error": "We have no test on magnets or on f bands, whose masses depend strongly on the functional."}, "notes": ["A carrier's mass is the harmonic mean over directions.", "The distance to the next band is the least at one k-point, among the states within 0.1 eV of the edge.", "The masses are averaged over magnetic domains.", "The moments are held in their order, which a real crystal may have lost at 300 K. Another order, even of nearly the same energy, can halve or double a heavy mass.", "The calculated cell is nearly 8 copies of a smaller one. That folds the bands, so the next band can be the same one, brought from another wavevector.", "In reality an actinide's 5f bands are much changed by spin–orbit coupling and by correlation, which are left out, so the figures for any edge that is made of them are only a rough guide.", "The remaining notes are on the crystal's structure and ground state.", "A partly filled 5f shell has several states in r²SCAN, and a calculation can end in one that is up to 0.1 eV per atom above the lowest, with another gap and another ranking of the magnetic orders.", "The ground state's moments on neptunium are the spins alone, without the orbital moments that spin–orbit coupling brings. The real moments on neptunium, and their order, may be quite different, or they may vanish.", "r²SCAN puts the filled 5f levels of neptunium too high and the empty ones too low, so the real gap may be much wider than r²SCAN's.", "r²SCAN+rVV10 can choose the wrong magnetic order, or give one to a crystal that really has none."], "caution": "Some of these results are doubtful; see the notes after them.", "structure": {"cell": {"a": 8.189, "c": 24.051}, "sites": [["Cs", "3a", 0, 0, 0], ["Cs", "9e", 0.5, 0, 0], ["Y", "9d", 0.5, 0, 0.5], ["Np", "3b", 0, 0, 0.5], ["S", "6c", 0, 0, 0.2276], ["S", "18h", 0.1638, 0.8362, 0.1054]], "relaxed_in": "r²SCAN+rVV10", "starting_structure": "a calculated one from the Alexandria database"}, "values": {"electron_mass_mₑ": 0.54, "electron_masses_by_direction_mₑ": {"in the ab plane": 0.51, "along c": 0.62}, "electron_density_of_states_mass_mₑ": 0.86, "effective_density_of_conduction_states_at_300_K_per_cm3": 2e+19, "distance_to_the_next_conduction_band_of_its_spin_eV": 0.02, "hole_mass_mₑ": 2.2, "hole_masses_by_direction_mₑ": {"in the ab plane": 1.5, "along c": 29}, "hole_density_of_states_mass_mₑ": 3.8, "effective_density_of_valence_states_at_300_K_per_cm3": 1.8e+20, "distance_to_the_next_valence_band_of_its_spin_eV": 0.03}, "ground_state": {"method": "r²SCAN+rVV10", "program": "dft", "energy_above_hull_meV_per_atom": 5, "magnetic_order": "antiferromagnetic", "kind_of_order_is_decided_in_this_method": false}, "notes_on_the_results": {"notes": ["The gap of these bands, 0.84 eV, is well under HSE06's, 1.82, so their edges may be other states than the real ones, or have other shapes.", "The remaining notes are on the crystal's structure and ground state.", "The magnetic order is undecided, since the lowest states are too close to rank with confidence.", "The gap depends on the order: in r²SCAN+rVV10 and on the same k-points, another state, with a net moment of 4.0 μB per formula unit, has a gap that is 0.12 eV narrower."]}, "run_times": {"this_property": ["r²SCAN+rVV10 single point with band energies, 6 runs (32 atoms, 54 k-points, spin-polarised): from 13 min (bands at 22 k-points) to 38 min (bands at 263 k-points) on 16 vCPUs, summing to 2.4 h.", "BoltzTraP2, band interpolation and Boltzmann transport (32 atoms, 16 bands, 658 irreducible k-points): 9 s on 4 vCPUs (Intel Xeon).", "Together these used 39 vCPU-hours."]}}